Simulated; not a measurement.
{"formula": "Ba10Sb4O3", "space_group": "I4/mmm", "property": "Mössbauer parameters", "of": {"nucleus": "121Sb"}, "method": {"name": "r²SCAN+rVV10", "program": "dft", "known_error": "In our tests its isomer shifts missed 16 measured ones by 0.5 mm/s on average, and its quadrupole couplings missed 83 measured ones of various elements, three of them Sb's, by 10% in the median."}, "notes": ["The parameters are for atoms at rest. Velocities are for the γ ray of 37.13 keV. The coupling is eQVzz, for the ground level's tabulated quadrupole moment Q of −543 mb (Stone, IAEA, INDC(NDS)-0833, 2021). A site's number counts its element's sites in the structure's order.", "The isomer shift is against InSb, from the density at the nucleus by a straight line that is fitted to the measured shifts of 16 sites. In our tests that line put InSb itself at +0.47 mm/s, and not at zero. How well it ranks similar crystals hasn't been tested.", "Spin–orbit coupling is left out, which can move the gradients at and beside Sb. In our tests it moved some heavy elements' by next to nothing, and Bi's in Bi₂Se₃ by over half."], "caution": "Some of these results are doubtful; see the notes after them.", "values": {"sites": {"Sb1": {"isomer_shift_mm_per_s": 1.26, "quadrupole_coupling_mm_per_s": 2.56, "Vzz_1e21_V_per_m2": -5.84, "asymmetry": 0, "Vzz_axis": "along c (towards a neighbouring Ba)"}, "Sb2": {"isomer_shift_mm_per_s": 1.34, "quadrupole_coupling_mm_per_s": 0.32, "Vzz_1e21_V_per_m2": -0.73, "asymmetry": 0, "Vzz_axis": "along c"}}, "mean_isomer_shift_mm_per_s": 1.3}, "structure": {"cell": {"a": 5.332, "c": 39.466}, "sites": [["Ba", "4c", 0, 0.5, 0], ["Ba", "4e", 0, 0, 0.0683], ["Ba", "4e", 0, 0, 0.2136], ["Ba", "8g", 0, 0.5, 0.1374], ["Sb", "4e", 0, 0, 0.302], ["Sb", "4e", 0, 0, 0.4321], ["O", "2a", 0, 0, 0], ["O", "4e", 0, 0, 0.1379]], "relaxed_in": "r²SCAN+rVV10", "starting_structure": "a calculated one from the Alexandria database"}, "ground_state": {"method": "r²SCAN+rVV10", "program": "dft", "energy_above_hull_meV_per_atom": 21, "magnetic_order": "none"}, "notes_on_the_results": {"notes": ["At Sb2, a coarser mesh of k-points changes the quadrupole coupling by 0.02 mm/s.", "By Löwdin's projections, Sb1's valence shell holds 1.53 s and 3.98 p electrons, of which the p orbital along the axis of Vzz holds 1.35 electrons, and the two across it 1.32 each on average; Sb2's valence shell holds 1.52 s and 3.85 p electrons, of which the p orbital along the axis of Vzz holds 1.29 electrons, and the two across it 1.28 each on average. These counts move charge from anions to cations, so they compare only between sites with like neighbours, and to about 0.03 electron. In our tests an imbalance of under 0.2 electron followed the gradient poorly. In a few test crystals an s electron was worth about −19 mm/s of shift, and a p electron +1."]}, "run_times": {"this_property": ["r²SCAN+rVV10 single point with electric field gradients, 2 runs (17 atoms): 18 s (200 k-points) and 26 s (324 k-points) on 16 vCPUs (AMD EPYC).", "r²SCAN+rVV10 single point (17 atoms, 200 k-points): 23 s on 16 vCPUs (AMD EPYC).", "Together these used 18 vCPU-minutes."]}}